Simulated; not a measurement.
{"formula": "Ba3CrS5", "space_group": "P6_3/mcm", "property": "electric field gradients and quadrupole couplings", "method": {"name": "r²SCAN+rVV10", "program": "dft", "known_error": "In our tests on 74 crystals, none a known magnet or with a U, 83 quadrupole couplings lay typically 10% from the measured ones, but small ones can be far off, and in four salts with nearly degenerate d orbitals Fe's Mössbauer splittings were mostly 1.6 to 3 times too large."}, "notes": ["The gradients are for atoms at rest. Vzz is the tensor's principal value of largest size. A coupling is the size of eQVzz/h, for the isotope's tabulated quadrupole moment Q (Stone, IAEA, INDC(NDS)-0833, 2021). A site's number counts its element's sites in the structure's order.", "The gradients are those of the magnetic state, whose order, uneven filling of the orbitals or slight distortion can give a site a gradient or an asymmetry that the structure's symmetry forbids. Where it makes a site's atoms differ, the largest is given. An NQR line leaves out the hyperfine field of that order, which would split it.", "The remaining notes are on the crystal's structure and ground state.", "Without a U, r²SCAN+rVV10 can turn an insulating sulfide or selenide with moments into a metal, as r²SCAN did GaV₄S₈ in our tests, though most such metals had no gap in HSE06 either.", "r²SCAN+rVV10 can give a metal moments that are too large, or that the real one lacks, and can choose the wrong order."], "caution": "Some of these results are doubtful; see the notes after them.", "structure": {"cell": {"a": 9.159, "c": 6.05}, "sites": [["Ba", "6g", 0.3827, 0, 0.25], ["Cr", "2b", 0, 0, 0], ["S", "4d", "1/3", "2/3", 0], ["S", "6g", 0.788, 0, 0.25]], "relaxed_in": "r²SCAN+rVV10", "starting_structure": "a calculated one from the Materials Project"}, "values": {"sites": {"Ba": {"Vzz_1e21_V_per_m2": -14.4, "asymmetry": 0.76, "isotope": "137Ba", "quadrupole_coupling_size_MHz": 82.0, "highest_NQR_line_MHz": 44.8}, "Cr": {"Vzz_1e21_V_per_m2": -0.64, "asymmetry": 0.0, "isotope": "53Cr", "quadrupole_coupling_size_MHz": 2.31, "highest_NQR_line_MHz": 1.15}, "S1": {"Vzz_1e21_V_per_m2": 13.6, "asymmetry": 0.0, "Vzz_axis": "along c (towards a neighbouring S)", "isotope": "33S", "quadrupole_coupling_size_MHz": 22.8, "highest_NQR_line_MHz": 11.4}, "S2": {"Vzz_1e21_V_per_m2": -8.02, "asymmetry": 0.18, "Vzz_axis": "at right angles to c", "isotope": "33S", "quadrupole_coupling_size_MHz": 13.5, "highest_NQR_line_MHz": 6.77}}}, "ground_state": {"method": "r²SCAN+rVV10", "program": "dft", "energy_above_hull_meV_per_atom": 48, "magnetic_order": "ferrimagnetic"}, "notes_on_the_results": {"notes": ["By Löwdin's projections, S1's p orbital along the axis of Vzz holds 1.33 electrons, and the two across it 1.64 each on average; S2's p orbital along the axis of Vzz holds 1.66 electrons, and the two across it 1.54 each on average. These counts move charge from anions to cations, so they compare only between sites with like neighbours, and to about 0.03 electron. In our tests such counts followed large changes of a gradient, but not always those of about 10%.", "At Ba and Cr, a coarser mesh of k-points may change the gradient by up to a quarter, or by 0.04 × 10²¹ V/m² where it is small.", "The remaining notes are on the crystal's structure and ground state.", "The crystal's relaxation began in space group P6_3cm with 18 atoms in the primitive cell, and ended within 0.03 Å of the higher symmetry of space group P6_3/mcm."]}, "run_times": {"this_property": ["r²SCAN+rVV10 single point with electric field gradients, 2 runs (18 atoms, spin-polarised): 29 s (288 k-points) and 59 s (539 k-points) on 16 vCPUs (AMD EPYC).", "r²SCAN+rVV10 single point (18 atoms, 288 k-points, spin-polarised): 53 s on 16 vCPUs (AMD EPYC).", "Together these used 38 vCPU-minutes."]}}